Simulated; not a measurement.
{"formula": "Cu2ZnSiSe4", "space_group": "Pmn2_1", "property": "large polarons", "method": {"name": "r²SCAN, by Fröhlich's model and Feynman's solution of it, from the band masses, the Born charges and the vibrations at Γ", "program": "dft", "known_error": "In our tests on six simple semiconductors and halides, the electrons' coupling lay within 20% of the value that follows from measurements in five (listed by Devreese, arXiv:cond-mat/0004497) and was half of it in CuCl (whose measured phonon we took from memory), and holes, edges of d or f bands and compounds of Pb, Bi or Po weren't tested."}, "notes": ["Spin–orbit coupling is left out. Where an edge is made of the levels of Se, other than s levels, it can change that carrier's mass severalfold, and the other values change with the mass.", "Masses are in electron masses, at the polar phonons' energy from each band edge, and α is the Fröhlich coupling. The model leaves out short-range forces, which can trap a carrier whatever its α.", "The remaining notes are on the crystal's structure and ground state.", "r²SCAN puts Cu's and Ag's filled d levels too high, so such a compound's gap is typically 0.6 to 1.1 eV too narrow, and can close."], "caution": "Some of these results are doubtful; see the notes after them.", "structure": {"cell": {"a": 7.738, "b": 6.772, "c": 6.452}, "sites": [["Cu", "4b", 0.2478, 0.1732, 0], ["Zn", "2a", 0, 0.3484, 0.4899], ["Si", "2a", 0, 0.6688, 0.99], ["Se", "2a", 0, 0.3494, 0.8726], ["Se", "2a", 0, 0.6813, 0.3472], ["Se", "4b", 0.2399, 0.8369, 0.8704]], "relaxed_in": "r²SCAN", "starting_structure": "a calculated one from the Materials Project"}, "values": {"electron_frohlich_coupling": 0.212, "electron_polaron_binding_meV": 6.2, "electron_polaron_mass_m_e": 0.15, "hole_frohlich_coupling": 0.458, "hole_polaron_binding_meV": 14, "hole_polaron_mass_m_e": 0.66, "mean_longitudinal_polar_phonon_meV": 29}, "ground_state": {"method": "r²SCAN", "program": "dft", "energy_above_hull_meV_per_atom": 4, "magnetic_order": "none"}, "notes_on_the_results": {"notes": ["ε∞ is 8.03 and ε₀ is 10.1, and 1/ε∞ − 1/ε₀, as a mean over directions, is 0.0257. The longitudinal polar modes that screen most lie between 18 and 52 meV.", "Electrons, at Γ: the conductivity mass is 0.14, and α uses ⟨√m⟩² = 0.14. Summed over the polar modes, α is 0.21, and with a mean phonon of 29 meV the length √(ħ/2mω) is 30.5 Å. The polaron is bound by 6.2 meV, and its mass is 0.15.", "Holes, at Γ: the conductivity mass is 0.58, and α uses ⟨√m⟩² = 0.73. Summed over the polar modes, α is 0.46, and with a mean phonon of 30 meV the length √(ħ/2mω) is 13.2 Å. The polaron is bound by 13.7 meV, and its mass is 0.66. With the band's anisotropy, the coupling adds to the polaron's mass, to first order, as α = 0.72 would in a round band. By direction and band, the masses run from about 0.16 to 2.0 or more, so one mass stands for them only roughly.", "Each band within 0.12 eV of an edge is calculated out to 0.4 Å⁻¹ from it, and interpolated smoothly between the calculated directions. The conductivity mass is from the carriers' mean squared speed in those bands, by Boltzmann's weights. Their kT is set to two fifths of the phonons' energy, so that a parabolic band's current would be carried at that energy.", "For the coupling and the range of masses, a band is taken as a parabola in each direction, which understates α and the polaron's mass where it flattens further out. Where it doesn't reach the phonons' energy, the parabola is fitted where it comes nearest to that, and is rough. In the coupling, a split-off band counts by its Boltzmann factor at 300 K, or is left out if it's over 0.04 eV away and flat in some direction. A polaron's mass is the conductivity mass times the factor that Feynman's whole solution gives for the ellipsoid that best fits its band.", "With so narrow a calculated gap, ε∞ and a light band's mass can be far off, and the polarons' values with them."]}, "run_times": {"this_property": ["r²SCAN DFPT Γ-point phonons, permittivity and Born charges with their ground state (16 atoms, 72 k-points, 1,440-point k-mesh for the field's response in a reduced basis): 43 min on 16 vCPUs (AMD EPYC).", "r²SCAN single point with band energies (16 atoms, 72 k-points, bands at 56 k-points): 20 s on 16 vCPUs (AMD EPYC).", "r²SCAN single point with band energies (16 atoms, 72 k-points, bands at 4 k-points): 26 s on 4 vCPUs (AMD EPYC).", "Together these used 11 vCPU-hours."]}}